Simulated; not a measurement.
{"formula": "Nb2Ru3Ge2", "space_group": "R3m", "property": "piezoelectric response", "method": {"name": "r²SCAN, from the Berry phases and stresses of strained cells, the Born charges and the vibrations at Γ, at 0 K", "program": "dft", "known_error": "In our tests of r²SCAN on three crystals like wurtzite, d₃₃ was 2 to 20% from the measured one, and a soft crystal's coefficients, or those whose electrons' and atoms' parts largely cancel, can be much further off."}, "notes": ["The coefficients are the independent ones of one domain, in Voigt's notation, with x along a and y in the plane of a and b. e is for a held strain, and d for a free crystal. Both change sign in the inverted crystal.", "The remaining notes are on the crystal's structure and ground state.", "In an intermetallic compound, boride, carbide or silicide of a transition metal, the gap in r²SCAN can be too wide as well as too narrow."], "structure": {"cell": {"a": 4.29, "c": 20.887}, "sites": [["Nb", "3a", 0, 0, 0], ["Nb", "3a", 0, 0, 0.4899], ["Ru", "3a", 0, 0, 0.1223], ["Ru", "3a", 0, 0, 0.6185], ["Ru", "3a", 0, 0, 0.8713], ["Ge", "3a", 0, 0, 0.2527], ["Ge", "3a", 0, 0, 0.7411]], "relaxed_in": "r²SCAN", "starting_structure": "a calculated one from the Open Quantum Materials Database"}, "values": {"largest_longitudinal_e_C_per_m2": 0.53, "largest_longitudinal_d_pC_per_N": 2.8, "largest_shear_d_pC_per_N": 5.4, "size_of_hydrostatic_d_pC_per_N": 0.6, "largest_longitudinal_g_mV_m_per_N": 5.5, "largest_thickness_coupling_k2_percent": 0.2, "largest_shear_thickness_coupling_k2_percent": 0.4, "largest_clamped_film_e31f_C_per_m2": 0.75, "largest_harvesting_figure_GPa": 1.1, "e_C_per_m2": {"e15": -0.14, "e22": 0.51, "e31": 0.01, "e33": 0.37}, "d_pC_per_N": {"d15": -1.9, "d22": 2.5, "d31": -0.4, "d33": 1.5}, "elastic_constants_GPa": {"C11": 366, "C12": 160, "C13": 155, "C33": 346, "C44": 84.7, "C14": -5.5}}, "ground_state": {"method": "r²SCAN", "program": "dft", "energy_above_hull_meV_per_atom": 0, "magnetic_order": "none"}, "notes_on_the_results": {"notes": ["The longitudinal e is largest in size along (x, y, z) = (0.00, −0.99, 0.15), at −0.53 C/m². Of that, −0.27 comes from the electrons with the atoms held, and −0.26 from the atoms' shifts, to which the vibration at 156 cm⁻¹ (56% Ge, 24% Ru and 20% Nb, by kinetic energy) gives −0.33.", "A plate's most nearly longitudinal thickness vibration has a coupling k² of up to 0.2%, with the plate's normal along (x, y, z) = (0.00, −0.98, 0.18). Along it, the static permittivity with the cell held is 57.8, and the stiffness against stretching is 360 GPa. A shear thickness vibration's k² is up to 0.4%, with the normal along a. Its motion is along (x, y, z) = (0.00, 0.97, −0.25), with an e of 0.46 C/m² in size and a stiffness at zero field of 105 GPa. The static permittivity along that normal is 58.0.", "In a film that its substrate holds in the plane, the transverse coefficient e₃₁,f, which is the charge on its faces for a stretch in the plane, is up to 0.75 C/m² in size, with the film's normal along (x, y, z) = (0.00, −1.00, 0.09). With that normal, e₃₁,f is +0.75 C/m² for a stretch along (x, y, z) = (1.00, 0.00, 0.00), against +0.29 for one across that. Of the +0.75, +0.43 comes from the electrons with the atoms held, and +0.32 from the atoms' shifts, to which the vibration at 156 cm⁻¹ (56% Ge, 24% Ru and 20% Nb, by kinetic energy) gives +0.48. The harvesting figure e₃₁,f²/ε is up to 1.1 GPa, with the normal along (x, y, z) = (0.00, −1.00, 0.10), where the film's relative permittivity is 58.1.", "In size, the largest longitudinal d is 2.8 pC/N, along (x, y, z) = (0.00, −0.97, 0.23). The largest voltage coefficient g of a plate with electrodes on its faces, which is d over the free crystal's permittivity, both along its normal, is 5.5 mV m/N, along (x, y, z) = (0.00, −0.97, 0.25). The largest shear coefficient of any cut is 5.4 pC/N in size, with the field along a, and the shear in a plane that contains the field. The hydrostatic coefficient, which is the polarisation that an equal pressure on all sides gives, is 0.6 pC/N in size. For a field along the polar axis, in whichever sense gives the larger result, the least of the three principal strain coefficients is −0.4 pC/N. That is no further from zero than its error of 0.8 pC/N, so its sign isn't settled."]}, "run_times": {"this_property": ["r²SCAN DFPT Γ-point phonons, permittivity and Born charges with their ground state (7 atoms, 196 k-points, further k-points of its own for the field's response): 30 s on 16 vCPUs (AMD EPYC).", "r²SCAN single point with Berry-phase polarisation (7 atoms, 11×11×11 k-mesh): 20 s on 4 vCPUs (AMD EPYC).", "r²SCAN single point with Berry-phase polarisation, 4 runs (7 atoms, 11×11×11 k-mesh): 16 to 24 s each on 16 vCPUs (AMD EPYC), summing to 74 s.", "Together these used 29 vCPU-minutes."]}}